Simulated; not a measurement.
{"formula": "Ag3AuSe3", "space_group": "P-1", "property": "Mössbauer parameters", "of": {"nucleus": "197Au"}, "method": {"name": "r²SCAN", "program": "dft", "known_error": "Those of linear gold(I) were 11 to 38% too small, and those of square-planar gold(III) up to 1.9 mm/s off, most of all where the measured one is near zero."}, "notes": ["Spin–orbit coupling is left out, which can move the gradients at and beside Au. In our tests it moved some heavy elements' by next to nothing, and Bi's in Bi₂Se₃ by over half."], "values": {"sites": {"Au": {"isomer_shift_mm_per_s": null, "quadrupole_splitting_mm_per_s": -3.73, "Vzz_1e21_V_per_m2": -34.0, "asymmetry": 0.45, "Vzz_axis": "towards a neighbouring Se"}}}, "structure": {"cell": {"a": 4.626, "b": 7.144, "c": 10.171, "alpha": 85.44, "beta": 78.77, "gamma": 74.7}, "sites": [["Ag", "2i", 0.2246, 0.2262, 0.4895], ["Ag", "2i", 0.2262, 0.4992, 0.7737], ["Ag", "2i", 0.2582, 0.6448, 0.0729], ["Au", "2i", 0.3032, 0.0755, 0.8447], ["Se", "2i", 0.2085, 0.5458, 0.3527], ["Se", "2i", 0.2519, 0.9258, 0.6458], ["Se", "2i", 0.2638, 0.2351, 0.0568]], "relaxed_in": "r²SCAN", "starting_structure": "a calculated one from the Alexandria database"}, "ground_state": {"method": "r²SCAN", "program": "dft", "energy_above_hull_meV_per_atom": 93, "magnetic_order": "none"}, "notes_on_the_results": {"notes": ["The parameters are for atoms at rest. Velocities are for the γ ray of 77.3 keV. The splitting has the sign of eQVzz, for the ground level's tabulated quadrupole moment Q of +547 mb (Stone, IAEA, INDC(NDS)-0833, 2021).", "At Au the isomer shift comes out as +1.51 mm/s.", "By Löwdin's projections in the DFT code, Au's d orbitals hold 9.65 electrons, and dxy + dx²−y² − (dxz + dyz)/2 − dz² is +0.21, with z along the axis of Vzz. These counts move charge from anions to cations, so they compare only between sites with like neighbours, and to about 0.03 electron. A positive imbalance makes Vzz more positive, but uneven p orbitals, which aren't counted, often outweigh it.", "The isomer shift is against a source in Pt, from the density at the nucleus by a straight line that is fitted to the measured shifts of 12 sites. It misses those by nearly a fifth of their range, so the shift isn't given as a value."]}, "run_times": {"this_property": ["r²SCAN single point with electric field gradients (14 atoms, 648 k-points): 63 s on 16 vCPUs (Intel Xeon).", "r²SCAN single point with electric field gradients on a coarser k-mesh as a check (14 atoms, 336 k-points): 1.8 min on 16 vCPUs (Intel Xeon).", "r²SCAN single point (14 atoms, 336 k-points): 72 s on 16 vCPUs (Intel Xeon).", "Together these used 64 vCPU-minutes."]}}